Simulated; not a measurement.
{"formula": "KTlCrO4", "space_group": "Cmcm", "property": "Bader charges", "method": {"name": "r²SCAN, with Bader's analysis of the density", "program": "our DFT code", "known_error": "In our tests on over 100 crystals, our DFT code's and VASP's mean charges of an element differed by 0.01 e in the median, and by about 0.3 e at most, in perchlorates, where our DFT code's match a calculation with all the electrons."}, "notes": ["A Bader charge is not an oxidation state: in a salt it's usually smaller, and in an alloy it also counts how the atoms share the space.", "Our own script averages the atoms' charges, and gives any maximum of the density on a bond between two like atoms of a non-metal or metalloid to those atoms.", "The values leave out spin–orbit coupling.", "The remaining notes are on the crystal's structure and ground state.", "The gap in r²SCAN is typically 20 to 30% too narrow, by our tests."], "structure": {"cell": {"a": 6.254, "b": 10.216, "c": 8.075}, "sites": [["K", "4c", 0, 0.3094, 0.25], ["Tl", "4a", 0, 0, 0], ["Cr", "4c", 0, 0.6451, 0.25], ["O", "8f", 0, 0.2623, 0.5845], ["O", "8g", 0.2148, 0.5508, 0.25]], "relaxed_in": "r²SCAN", "starting_structure": "a calculated one from the Alexandria database"}, "values": {"mean_charges_e": {"K": 0.89, "Tl": 0.87, "Cr": 2.15, "O": -0.98}, "mean_basin_volumes_Å3": {"K": 20.7, "Tl": 28.5, "Cr": 7.4, "O": 18.1}}, "ground_state": {"method": "r²SCAN", "program": "our DFT code", "energy_above_hull_meV_per_atom": 31, "magnetic_order": "none"}, "run_times": {"this_property": ["Our DFT code, r²SCAN single point with Bader charges (14 atoms, 144 k-points): 25 s on 4 vCPUs (Intel Xeon)."]}}